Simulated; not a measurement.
{"formula": "Na2LiSb", "space_group": "P6_3/mmc", "property": "refractive index and optical absorption", "method": {"name": "r²SCAN+rVV10 by independent particles, moved to HSE06's gap, without excitons, local fields, phonons or spin–orbit coupling", "program": "dft", "known_error": "In our tests on 54 crystals with direct gaps over 1.2 eV, it missed the refractive index measured below the gap by 3% on average, while Abbe numbers were about a quarter too high, and absorption near the edge was often only half the measured."}, "notes": ["If p, d or f levels of Sb form a band edge, spin–orbit coupling mixes them, which can shrink the spread between polarisations.", "The onsets share the error of HSE06's gap. In our tests on 150 semiconductors to which it gave 1 to 4 eV, HSE06 missed the measured gap by 0.3 eV on average, and was up to about 1 eV too narrow in ionic ones.", "The remaining notes are on the crystal's structure and ground state.", "The gap in r²SCAN+rVV10 is typically 20 to 30% too narrow, by our tests.", "With spin–orbit coupling a gap in r²SCAN+rVV10 is usually too narrow, so it needn't be nearer the real one than the gap without."], "caution": "Some of these results are doubtful; see the notes after them.", "values": {"refractive_index_at_long_wavelengths": 2.68, "electronic_permittivity": 7.17, "refractive_index_at_589_nm": 3.32, "refractive_index_at_589_nm_by_polarisation": {"across c": 3.19, "along c": 3.56}, "birefringence_at_long_wavelengths": 0.035, "birefringence_at_589_nm": 0.364, "abbe_number": null, "onset_of_direct_absorption_at_1_per_μm_eV": 1.46, "onset_above_band_gap_eV": 0.1, "onset_of_direct_absorption_at_10_per_μm_eV": 2.4, "direct_absorption_at_589_nm_per_μm": 3.5, "efficiency_of_an_ideal_solar_cell_0.5_μm_thick_by_direct_absorption_percent": 28.4}, "structure": {"cell": {"a": 4.957, "c": 9.552}, "sites": [["Na", "4f", "1/3", "2/3", 0.5861], ["Li", "2b", 0, 0, 0.25], ["Sb", "2c", "1/3", "2/3", 0.25]], "relaxed_in": "r²SCAN+rVV10", "starting_structure": "a calculated one, made by putting other elements into a structure from the Materials Project or the Crystallography Open Database and relaxing it with the learned potential PET-OMat"}, "ground_state": {"method": "r²SCAN+rVV10", "program": "dft", "energy_above_hull_meV_per_atom": 0, "magnetic_order": "none"}, "notes_on_the_results": {"notes": ["Every transition is moved up by 0.09 eV, which makes the least direct gap 1.36 eV, as in HSE06. That is also its band gap.", "The transition across r²SCAN+rVV10's least direct gap, at Γ, is allowed: its Kane energy 2|p|²/m is 3.89 eV, as a mean over polarisations (5.8 across c and 0.00 along c). That is summed over the 2 transitions within about 0.03 eV of the lowest.", "Some polarisation reaches 1 per μm at 1.41 eV, and at 2.00 eV all of them do, a spread of 0.59 eV. By axis, it is first reached at 1.41 eV across c and 2.00 eV along c.", "Up to 8 eV, the mean ε₂, smoothed by 0.1 eV, has peaks of 12 at 3.0 eV and 15 at 4.4 eV.", "Light of 589 nm lies above the direct gap, so the index there is the real part of a complex one, which we haven't tested and which can change fast with the wavelength. The mean index rises by 0.8382 from 656 to 486 nm, for an Abbe number of 2.8, which doesn't count, since the crystal absorbs at or near those wavelengths.", "Sunlight (AM1.5G) offers 34.2 mA/cm² above the band gap of 1.36 eV, of which a film 500 nm thick on a mirror, with no reflection at its front, absorbs 29.0. With only the radiative loss of a perfect absorber with that gap, a film's efficiency would be 28.4%.", "Spin–orbit coupling, which is left out, narrows the least direct gap by 0.19 eV, and may move the onsets by as much. The absorption at 589 nm could then be much stronger."]}, "run_times": {"this_property": ["HSE06 single point with band energies (8 atoms, 108 k-points, bands at 3 k-points): 11 s on 16 vCPUs (AMD EPYC).", "r²SCAN+rVV10 single point with independent-particle optics (8 atoms, 108 k-points, 74 bands, k·p interpolation between the k-points): 55 s on 4 vCPUs (Intel Xeon).", "r²SCAN+rVV10 single point with independent-particle optics (8 atoms, 108 k-points, 1 k-point for the optics, 13 empty bands): 18 s on 4 vCPUs (Intel Xeon).", "Together these used 7.8 vCPU-minutes."]}}